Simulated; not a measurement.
{"material": "amorphous In₈₄Zn₁₆ oxide", "nominal_atomic_percent": {"In": 34.71, "O": 58.68, "Zn": 6.61}, "how_its_cells_were_made": "The learned potential PET-MAD-S 1.6 cooled 6 melts of about 98 atoms (starting temperature 3100 to 3700 K) at 68 to 250 K/ps, with its pressure corrected to DFT's, to 45% of their starting temperature, and then to 300 K in a few ps. VASP, in r²SCAN+rVV10 without spin, then relaxed each glass's atoms and volume at 0 K. Springs kept the hot anions from pairing. So fast a quench leaves more disorder than a real glass has, and the composition may really crystallise or unmix.", "cell": "Number 3 of 6. One cell's values scatter about the glass's.", "atoms_in_the_cell": {"In": 34, "O": 58, "Zn": 7}, "structure": {"method": "A learned potential's quench, last relaxed in r²SCAN+rVV10 by our DFT code.", "cubic_cell_side_angstrom": 11.024, "positions_angstrom": {"In": [[9.65, 2.11, 9.63], [10.15, 4.88, 7.84], [2.24, 3.43, 10.3], [7.37, 8.12, 2.32], [10.04, 9.68, 8.74], [5.96, 1.56, 4.58], [4.47, 4.1, 5.92], [4.62, 8.68, 7.87], [0.69, 0.29, 0.57], [4.99, 7.21, 0.03], [1.77, 0.65, 8.41], [1.95, 9.29, 6.06], [1.96, 8.43, 10.78], [10.74, 0.56, 5.7], [7.92, 6.98, 9.14], [0.1, 2.85, 2.31], [2.27, 6.13, 8.22], [6.99, 9.99, 9.99], [7.54, 9.52, 5.56], [6.03, 4.96, 3.06], [2.53, 10.97, 3.19], [5.53, 4.36, 9.18], [1.1, 3.45, 5.47], [2.16, 5.47, 1.96], [10.0, 7.51, 6.24], [3.54, 2.75, 2.49], [5.86, 10.68, 2.03], [1.44, 8.23, 3.16], [8.15, 4.79, 0.56], [8.96, 3.52, 4.71], [7.52, 1.71, 7.45], [6.89, 6.25, 5.97], [4.7, 7.79, 4.12], [9.58, 6.14, 3.37]], "O": [[8.99, 9.37, 1.94], [0.31, 6.69, 2.41], [6.59, 3.79, 1.5], [5.92, 8.19, 6.13], [0.25, 6.8, 7.74], [3.09, 7.13, 0.95], [3.21, 1.67, 9.61], [3.19, 10.37, 7.35], [1.93, 1.49, 1.84], [9.02, 10.85, 4.89], [10.22, 1.01, 1.75], [0.37, 10.26, 7.26], [0.8, 4.24, 0.77], [8.8, 2.86, 0.23], [1.06, 1.82, 6.78], [8.5, 6.18, 7.28], [8.6, 6.62, 1.5], [3.22, 9.23, 4.18], [5.14, 5.86, 4.82], [8.79, 8.91, 7.22], [6.15, 8.06, 9.2], [4.95, 3.37, 3.88], [1.03, 10.52, 4.48], [5.39, 10.61, 8.78], [7.34, 2.76, 5.64], [3.39, 7.78, 9.4], [6.32, 0.68, 0.24], [1.72, 9.67, 1.61], [9.22, 5.42, 9.83], [3.53, 4.08, 0.98], [8.63, 7.68, 4.59], [8.62, 0.35, 8.95], [5.66, 6.86, 2.28], [2.85, 6.64, 3.59], [9.29, 2.92, 7.77], [6.48, 5.75, 10.42], [7.75, 5.23, 4.28], [7.26, 1.0, 2.92], [0.89, 4.59, 9.05], [6.25, 2.46, 8.93], [5.78, 5.0, 7.26], [4.41, 0.81, 3.02], [6.06, 9.02, 0.73], [9.53, 4.13, 2.7], [6.26, 9.33, 3.65], [0.61, 1.74, 10.0], [3.54, 4.81, 9.28], [4.38, 2.03, 6.06], [8.74, 8.72, 10.1], [6.48, 0.23, 6.23], [0.74, 7.78, 5.11], [0.9, 10.1, 9.9], [10.45, 4.82, 5.65], [10.63, 2.26, 4.43], [1.84, 3.74, 3.47], [0.18, 7.45, 10.69], [2.5, 4.76, 6.35], [3.08, 7.55, 6.72]], "Zn": [[7.42, 2.04, 1.26], [0.01, 5.57, 10.61], [9.11, 11.02, 2.97], [4.72, 0.57, 7.19], [5.03, 1.23, 9.89], [9.84, 8.14, 0.75], [2.17, 6.37, 5.34]]}}, "density": {"method": "The volume that VASP's r²SCAN+rVV10 gave after the learned potential's quench.", "known_error": "It was 4% from the measured density (root mean square) in 45 oxide glasses and dense films.", "g_per_cm3": 6.56}, "thermal_conductivity": {"method": "Calculated by the harmonic theory of Allen and Feldman, in r²SCAN+rVV10 without spin, by our plane-wave PAW DFT code. That relaxed the cell's atoms again at its volume, to 0.003 eV/Å, and found its force constants by perturbation theory, at 500 eV and Γ. They were interpolated to 4×4×4 wavevectors, with the long-ranged forces of the Born charges. A mode's diffusivity sums its couplings to the others by the heat flux, and we gave that sum's delta function a Gaussian's standard deviation of 0.96 meV, which is four spacings of the lower half of the modes. The modes have Bose–Einstein statistics, and the structure is frozen at every temperature. Anharmonicity, the long free paths of sound waves, any electrons' heat and a film's interfaces are left out.", "known_error": "It usually reads low, and it failed its check on films. For about 55 bulk oxide glasses at room temperature, it gave a median 0.8 of the measured value, and 0.65 to 1.1 for eight in ten. About a quarter of those were measured as diffusivities, which we multiplied by our own heat capacities. For 19 oxide and nitride films the median was 0.8 too, but that range was 0.5 to 1.6, and it predicted the changes between one laboratory's films no better than assuming none. In–Zn and In–Ga–Zn oxides read 0.45 to 0.75, and no oxide of Hf or Zr could be checked. Other temperatures are nearly unchecked, and the cold values can be much lower still, as Si₃N₄'s was at 100 K.", "cautions": ["Some of these results are doubtful; see the notes after them."], "at_300_k_w_per_m_k": 0.811, "along_x_y_and_z_at_300_k_w_per_m_k": [0.746, 0.838, 0.849], "by_temperature_w_per_m_k": {"100 K": 0.471, "150 K": 0.61, "200 K": 0.705, "250 K": 0.768, "300 K": 0.811, "400 K": 0.862, "500 K": 0.89, "600 K": 0.905}, "notes_on_the_results": {"cautions": ["In this cell, some interpolated modes away from Γ are imaginary, and are left out."]}}, "dielectric_response": {"method": "Perturbation theory in r²SCAN+rVV10 by our DFT code, on a shifted 2×2×2 mesh, with the ions' part from the harmonic modes at Γ. One soft mode can dominate that part in a cell.", "known_error": "These weren't themselves checked against measurements. In 356 oxide cells both constants were a median 2% above those of a method in VASP, whose static constant erred by about 25% against measured oxides. That one was 1.6 to 1.8 times too high for five of nine films with much La or Zr, and only 0.4 to 0.6 of the four highest measured constants, those of Nb₂O₅, SrTa₂O₆, LaLuO₃ and a bismuth borate.", "electronic_dielectric_constant": 4.57, "static_dielectric_constant": 16.9, "mean_born_charges_e": {"In": 3.21, "O": -2.13, "Zn": 2.09}}, "notes_on_the_results": {"remarks": ["3 of the 6 melts showed Bragg peaks at first, and ended amorphous only when cooled again, faster."]}, "run_times": ["r²SCAN+rVV10 relaxation, perturbation theory with a field and Allen–Feldman sums in our DFT code (99 atoms): 783 s on 16 vCPUs (AMD EPYC)."]}